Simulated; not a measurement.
{"formula": "Zr6Ru5Pt", "space_group": "Immm", "property": "plasma frequency and Fermi velocity", "method": {"name": "r²SCAN", "program": "The DFT code and BoltzTraP2 26.3.1", "known_error": "In our tests on 28 metals, its plasma frequencies missed the measured ones by 13% in the median and were mostly too high, most of all in the magnets Fe and FeSn, at 1.7 and 2.6 times the measured."}, "notes": ["BoltzTraP2 interpolated the bands from 2800 irreducible k-points. The sums over the Fermi surface are at 300 K, without spin–orbit coupling. The plasma frequency is Drude's, unscreened. All electrons are taken to have one mean free path λ, which isn't calculated. Correlations that make electrons heavier are left out."], "structure": {"cell": {"a": 4.621, "b": 6.563, "c": 13.859}, "sites": [["Zr", "4g", 0, 0.2446, 0], ["Zr", "8l", 0, 0.2524, 0.3317], ["Ru", "2b", 0, 0.5, 0.5], ["Ru", "4i", 0, 0, 0.1664], ["Ru", "4j", 0.5, 0, 0.3333], ["Pt", "2c", 0.5, 0.5, 0]], "relaxed_in": "r²SCAN", "starting_structure": "a calculated one from the Alexandria database"}, "values": {"plasma_frequency_eV": 3.79, "rms_fermi_velocity_1e5_m_per_s": 3.89, "resistivity_times_mean_free_path_1e-16_ohm_m2": 14.9, "lowest_plasma_frequency_eV": 3.78, "highest_plasma_frequency_eV": 3.81, "resistivity_times_mean_free_path_along_best_axis_1e-16_ohm_m2": 14.3, "resistivity_times_mean_free_path_along_worst_axis_1e-16_ohm_m2": 15.5}, "ground_state": {"method": "r²SCAN", "program": "dft", "energy_above_hull_meV_per_atom": 70, "magnetic_order": "none"}, "notes_on_the_results": {"notes": ["The plasma frequency is 3.81 eV along b, 3.80 along c and 3.78 along a, with a root mean square of 3.79. On their own k-mesh, these sums have 0.64 states per eV and atom at the Fermi level.", "The resistivity times λ is 14.3 × 10⁻¹⁶ Ω m² along a, 15.0 along c and 15.5 along b, with a harmonic mean of 14.9."]}, "run_times": {"this_property": ["r²SCAN single point with band energies, 12 runs (12 atoms, 192 k-points): from 12 s (bands at 320 k-points) to 49 s (bands at 933 k-points) on 16 vCPUs, summing to 5.4 min.", "BoltzTraP2, band interpolation and Boltzmann transport, 5 runs (12 atoms): from 2 s (9 bands, 66 irreducible k-points) to 52 s (10 bands, 2,800 irreducible k-points) on 4 vCPUs (AMD EPYC), summing to 74 s.", "Together these used 92 vCPU-minutes."]}}